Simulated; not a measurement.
{"formula": "Cs3Rb2InBr6", "space_group": "C2/m", "property": "electric field gradients and quadrupole couplings", "method": {"name": "r²SCAN+rVV10", "program": "dft", "known_error": "In our tests on 74 crystals, 83 quadrupole couplings of various elements lay typically 10% from the measured ones, and within 25% four times in five, though small ones can be far off."}, "notes": ["The gradients are for atoms at rest. Vzz is the tensor's principal value of largest size. A coupling is the size of eQVzz/h, for the isotope's tabulated quadrupole moment Q (Stone, IAEA, INDC(NDS)-0833, 2021). A site's number counts its element's sites in the structure's order.", "Spin–orbit coupling is left out, which can move the gradients at and beside In. In our tests it moved some heavy elements' by next to nothing, and Bi's in Bi₂Se₃ by over half.", "The remaining notes are on the crystal's structure and ground state.", "The gap of a halide in r²SCAN+rVV10 is typically 25 to 35% too narrow, by our tests."], "caution": "Some of these results are doubtful; see the notes after them.", "values": {"sites": {"Cs1": {"Vzz_1e21_V_per_m2": -2.58, "asymmetry": 0.89, "isotope": "133Cs", "quadrupole_coupling_size_MHz": 0.214, "highest_NQR_line_MHz": 0.042}, "Cs2": {"Vzz_1e21_V_per_m2": -2.98, "asymmetry": 0.46, "isotope": "133Cs", "quadrupole_coupling_size_MHz": 0.247, "highest_NQR_line_MHz": 0.052}, "Rb": {"Vzz_1e21_V_per_m2": 1.28, "asymmetry": 0.2, "isotope": "87Rb", "quadrupole_coupling_size_MHz": 4.14, "highest_NQR_line_MHz": 2.08}, "In": {"Vzz_1e21_V_per_m2": 0.77, "asymmetry": 0.32, "isotope": "115In", "quadrupole_coupling_size_MHz": 14.4, "highest_NQR_line_MHz": 2.38}, "Br1": {"Vzz_1e21_V_per_m2": 3.61, "asymmetry": 0.03, "Vzz_axis": "along its bonds to Cs and In", "isotope": "79Br", "quadrupole_coupling_size_MHz": 26.9, "highest_NQR_line_MHz": 13.5}, "Br2": {"Vzz_1e21_V_per_m2": -0.21, "asymmetry": 0.51, "Vzz_axis": "at 53° to its shortest bond (to Rb)", "isotope": "79Br", "quadrupole_coupling_size_MHz": 1.58, "highest_NQR_line_MHz": 0.823}, "Br3": {"Vzz_1e21_V_per_m2": -3.52, "asymmetry": 0.09, "Vzz_axis": "along its bonds to Cs and Rb", "isotope": "79Br", "quadrupole_coupling_size_MHz": 26.3, "highest_NQR_line_MHz": 13.2}}}, "structure": {"cell": {"a": 21.533, "b": 4.932, "c": 9.887, "beta": 103.56}, "sites": [["Cs", "2a", 0, 0, 0], ["Cs", "4i", 0.3333, 0, 0.6638], ["Rb", "4i", 0.3344, 0, 0.1671], ["In", "2c", 0, 0, 0.5], ["Br", "4i", 0.1601, 0, 0.5921], ["Br", "4i", 0.1704, 0, 0.076], ["Br", "4i", 0.497, 0, 0.2658]], "relaxed_in": "r²SCAN+rVV10", "starting_structure": "a calculated one from the Alexandria database"}, "ground_state": {"method": "r²SCAN+rVV10", "program": "dft", "energy_above_hull_meV_per_atom": 48, "magnetic_order": "none"}, "notes_on_the_results": {"notes": ["By Löwdin's projections, Br1's p orbital along the axis of Vzz holds 1.81 electrons, and the two across it 1.87 each on average; Br2's p orbital along the axis of Vzz holds 1.87 electrons, and the two across it 1.87 each on average; Br3's p orbital along the axis of Vzz holds 1.86 electrons, and the two across it 1.80 each on average. These counts move charge from anions to cations, so they compare only between sites with like neighbours, and to about 0.03 electron. In our tests an imbalance of under 0.2 electron followed the gradient poorly.", "Where the asymmetry is near 1, Vzz's sign and axis say little."]}, "run_times": {"this_property": ["r²SCAN+rVV10 single point with electric field gradients (12 atoms, 96 k-points): 15 s on 16 vCPUs (Intel Xeon).", "r²SCAN+rVV10 single point (12 atoms, 96 k-points): 20 s on 16 vCPUs (Intel Xeon).", "Together these used 9.3 vCPU-minutes."]}}